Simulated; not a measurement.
{"material": "amorphous Ta₀.₆Zn₀.₄O₁.₆₃N₀.₁₈ on Ge", "family": "amorphous insulators on silicon, germanium and other cubic channels", "design": {"channel": "Ge", "host": "Ta", "guest": "Zn", "share": 0.4, "nitrogen": 0.1}, "what": "one periodic stack of amorphous Ta₀.₆Zn₀.₄O₁.₆₃N₀.₁₈ and Ge(001), with two interfaces", "formula": "Ta28Zn19Ge88N10O90", "method": "A stack is periodic, with two abrupt interfaces on Ge(001), and has no native oxide, interlayer, hydrogen or fixed charge. The insulator has just enough extra anions to take the electrons of the faces' cut bonds. The insulator was melted and quenched between the faces by the learned potential PET-MAD, with every mass set to 25 u, under restraints that keep the channel whole, its back bonds free of anions, the anions apart and the film unpolarised. Then r²SCAN relaxed it for up to about eight steps at one k-point, with the channel's inner planes held, and lined up the two sides by the potentials at their atoms. The insulator's edges are medians over 6 cells of the glass alone, which PET-MAD quenched and r²SCAN relaxed. They are from PBE0 with 1/ε∞ of exact exchange, in one snapshot of PET-MAD's zero-point and 300 K vibrations. The channel's edges are HSE06's at r²SCAN's lattice, with the valence edge raised as spin–orbit coupling raises r²SCAN's. The code is our DFT code, but for the channel's lattice and spin–orbit shift and the glass's ε∞, which are VASP's.", "check_against_measurements": {"summary": "This method failed its check, against internal photoemission from one group on 12 channels and photoemission from seven groups on silicon. Between channels, a change in the insulator's conduction edge over the channel's valence edge was 0.68 eV off (root mean square), where 0.5 was allowed and predicting no change gives 0.70. A change of insulator was 0.69 eV off for electrons, against 0.64, and 0.87 for holes, against 0.92. Without silica, both were about twice as far off as predicting no change. Against internal photoemission, the conduction edges of insulators other than silica lay 0.5 eV too low on silicon, on average, and 0.5 eV too high on germanium. Barriers for holes were 0.7 eV too high on average, and Al₂O₃'s and HfO₂'s on silicon 0.9 to 2.3 eV too high. Nine of the alloy channels weren't compared, SiGe among them. The channel's gap, which the barrier for electrons subtracts, is unchecked, as are the density, the permittivity and the bonds.", "properties": {}}, "caveats": ["The potential feels no long-range field, and it sets where the ions near the interface end up, and so the interface's dipole. Melting eight pairs again in r²SCAN moved their mean barriers by up to 0.7 eV, and the standard errors leave that out.", "A stack has a gap if r²SCAN gives it over 0.3 eV at its one k-point. The others are averaged in, and the mean is unsound if they are the majority.", "By our own rule, a cell is partly crystallised if its cations' strongest Bragg peak is over half a perfect crystal's. Glassy ones have 0.15 to 0.4 of it, and some lie between.", "The hybrid's gaps of these glasses can miss those of real films by about 2 eV either way. Silica's is 9.9 eV against a measured 8.9 (Afanas'ev and Stesmans, 2000)."], "this_stack": {"electron_barrier_ev": 2.362, "hole_barrier_ev": 2.045, "r2scan_gap_at_one_k_point_ev": 0.049}, "mean_of_all_stacks": {"electron_barrier_ev": 1.821, "hole_barrier_ev": 2.585, "percent_with_a_gap": 90.0}, "partly_crystallised": false, "strongest_bragg_peak_of_the_cations": 0.246, "mean_atom_of_the_channel_faces": {"bonds_to_insulator_anions": 1.938, "bonds_to_insulator_cations": 0.0, "bonds_along_the_face": 0.125, "share_with_under_four_bonds": 0.0}, "largest_force_left_ev_angstrom": 0.118, "quench_ps": 14.1, "structure_from_learned_potential": {"lattice_angstrom": [[11.361, 0.0, 0.0], [0.0, 11.361, 0.0], [0.0, 0.0, 31.84]], "sites_fractional": [["Ge", 0.9899, 0.9729, 0.4486], ["Ge", 0.2562, 0.2625, 0.459], ["Ge", 0.9743, 0.4814, 0.448], ["Ge", 0.272, 0.7753, 0.4517], ["Ge", 0.4679, 0.9927, 0.4452], ["Ge", 0.7799, 0.2529, 0.436], ["Ge", 0.4854, 0.4597, 0.4506], ["Ge", 0.7693, 0.7602, 0.4474], ["Ge", 0.1258, 0.3709, 0.4078], ["Ge", 0.3551, 0.1299, 0.4035], ["Ge", 0.1246, 0.8639, 0.4031], ["Ge", 0.3835, 0.6226, 0.4096], ["Ge", 0.621, 0.3629, 0.4008], ["Ge", 0.8919, 0.1102, 0.3977], ["Ge", 0.6197, 0.8741, 0.4059], ["Ge", 0.8704, 0.6185, 0.4014], ["Ge", 0.0069, 0.2519, 0.3575], ["Ge", 0.2428, 0.9969, 0.358], ["Ge", 0.9982, 0.7442, 0.3576], ["Ge", 0.2504, 0.5017, 0.362], ["Ge", 0.4923, 0.2424, 0.3574], ["Ge", 0.746, 0.9965, 0.3581], ["Ge", 0.4999, 0.7473, 0.3598], ["Ge", 0.7431, 0.496, 0.3573], ["Ge", 0.125, 0.125, 0.3122], ["Ge", 0.375, 0.375, 0.3122], ["Ge", 0.125, 0.625, 0.3122], ["Ge", 0.375, 0.875, 0.3122], ["Ge", 0.625, 0.125, 0.3122], ["Ge", 0.875, 0.375, 0.3122], ["Ge", 0.625, 0.625, 0.3122], ["Ge", 0.875, 0.875, 0.3122], ["Ge", 0.0, 0.0, 0.2676], ["Ge", 0.25, 0.25, 0.2676], ["Ge", 0.0, 0.5, 0.2676], ["Ge", 0.25, 0.75, 0.2676], ["Ge", 0.5, 0.0, 0.2676], ["Ge", 0.75, 0.25, 0.2676], ["Ge", 0.5, 0.5, 0.2676], ["Ge", 0.75, 0.75, 0.2676], ["Ge", 0.125, 0.375, 0.223], ["Ge", 0.375, 0.125, 0.223], ["Ge", 0.125, 0.875, 0.223], ["Ge", 0.375, 0.625, 0.223], ["Ge", 0.625, 0.375, 0.223], ["Ge", 0.875, 0.125, 0.223], ["Ge", 0.625, 0.875, 0.223], ["Ge", 0.875, 0.625, 0.223], ["Ge", 0.0, 0.25, 0.1784], ["Ge", 0.25, 0.0, 0.1784], ["Ge", 0.0, 0.75, 0.1784], ["Ge", 0.25, 0.5, 0.1784], ["Ge", 0.5, 0.25, 0.1784], ["Ge", 0.75, 0.0, 0.1784], ["Ge", 0.5, 0.75, 0.1784], ["Ge", 0.75, 0.5, 0.1784], ["Ge", 0.125, 0.125, 0.1338], ["Ge", 0.375, 0.375, 0.1338], ["Ge", 0.125, 0.625, 0.1338], ["Ge", 0.375, 0.875, 0.1338], ["Ge", 0.625, 0.125, 0.1338], ["Ge", 0.875, 0.375, 0.1338], ["Ge", 0.625, 0.625, 0.1338], ["Ge", 0.875, 0.875, 0.1338], ["Ge", 0.0002, 0.0032, 0.0883], ["Ge", 0.2587, 0.2403, 0.0918], ["Ge", 0.0031, 0.5041, 0.0875], ["Ge", 0.2499, 0.7484, 0.0855], ["Ge", 0.5032, 0.0014, 0.0873], ["Ge", 0.7436, 0.256, 0.091], ["Ge", 0.4933, 0.5108, 0.0913], ["Ge", 0.7524, 0.7465, 0.0869], ["Ge", 0.1479, 0.3788, 0.0517], ["Ge", 0.3745, 0.1225, 0.0415], ["Ge", 0.1268, 0.8806, 0.0418], ["Ge", 0.3851, 0.6277, 0.0392], ["Ge", 0.6129, 0.3823, 0.0508], ["Ge", 0.8767, 0.1438, 0.0485], ["Ge", 0.6318, 0.878, 0.0427], ["Ge", 0.8801, 0.6282, 0.039], ["Ge", 0.0269, 0.259, 0.0071], ["Ge", 0.2671, 0.9853, 0.9895], ["Ge", 0.9788, 0.785, 0.9925], ["Ge", 0.3023, 0.4498, 0.0042], ["Ge", 0.4704, 0.2912, 0.0026], ["Ge", 0.7718, 0.0025, 0.003], ["Ge", 0.4895, 0.7818, 0.9938], ["Ge", 0.7359, 0.4971, 0.0034], ["O", 0.9153, 0.1948, 0.7325], ["O", 0.3703, 0.9289, 0.885], ["O", 0.2876, 0.7101, 0.9054], ["O", 0.6029, 0.7528, 0.8627], ["N", 0.9007, 0.9268, 0.9763], ["Zn", 0.1557, 0.8058, 0.9146], ["O", 0.5266, 0.5459, 0.5763], ["O", 0.8285, 0.8884, 0.8269], ["N", 0.2539, 0.1731, 0.6799], ["O", 0.2162, 0.2343, 0.5111], ["O", 0.5697, 0.0244, 0.5688], ["Ta", 0.2862, 0.3466, 0.5738], ["N", 0.2681, 0.4065, 0.8811], ["Ta", 0.5698, 0.1616, 0.7458], ["O", 0.0492, 0.9995, 0.6873], ["O", 0.9131, 0.5832, 0.8302], ["Ta", 0.6922, 0.4135, 0.8471], ["N", 0.1496, 0.7086, 0.6762], ["O", 0.6802, 0.9274, 0.4986], ["Ta", 0.9964, 0.0448, 0.945], ["O", 0.6597, 0.6039, 0.9735], ["O", 0.6656, 0.2378, 0.5514], ["N", 0.466, 0.0391, 0.7318], ["Ta", 0.3724, 0.3443, 0.842], ["Ta", 0.2915, 0.0871, 0.8977], ["O", 0.0541, 0.3472, 0.7878], ["Zn", 0.8275, 0.4524, 0.6074], ["O", 0.3567, 0.9005, 0.4699], ["O", 0.5455, 0.3487, 0.8474], ["O", 0.3555, 0.069, 0.954], ["O", 0.5208, 0.4547, 0.6937], ["O", 0.0857, 0.1185, 0.9924], ["O", 0.4632, 0.7657, 0.526], ["Zn", 0.5408, 0.8734, 0.7154], ["O", 0.0765, 0.437, 0.6773], ["Ta", 0.4313, 0.4621, 0.7457], ["O", 0.9491, 0.79, 0.5423], ["Ta", 0.8034, 0.7102, 0.6311], ["O", 0.4599, 0.0825, 0.6378], ["O", 0.6531, 0.6183, 0.6467], ["O", 0.1318, 0.1229, 0.7606], ["Ta", 0.3344, 0.839, 0.5489], ["Ta", 0.9559, 0.4741, 0.7835], ["O", 0.8795, 0.8654, 0.466], ["O", 0.7573, 0.1787, 0.4839], ["O", 0.1824, 0.2006, 0.9213], ["O", 0.9133, 0.8443, 0.631], ["O", 0.8685, 0.3678, 0.4633], ["Ta", 0.6503, 0.0803, 0.5216], ["Ta", 0.9783, 0.9319, 0.833], ["O", 0.954, 0.101, 0.8101], ["Zn", 0.5824, 0.9028, 0.6127], ["O", 0.8913, 0.4606, 0.7318], ["O", 0.3952, 0.1885, 0.8742], ["Ta", 0.5213, 0.5236, 0.6398], ["Zn", 0.2378, 0.3504, 0.6762], ["N", 0.4866, 0.591, 0.904], ["O", 0.7492, 0.7017, 0.5008], ["O", 0.3487, 0.8496, 0.9916], ["Zn", 0.828, 0.2065, 0.7863], ["O", 0.2878, 0.4458, 0.7235], ["O", 0.6468, 0.5538, 0.8146], ["N", 0.0564, 0.0254, 0.5881], ["O", 0.7792, 0.1027, 0.6309], ["O", 0.7202, 0.5001, 0.8952], ["Ta", 0.9905, 0.0441, 0.74], ["O", 0.5597, 0.2817, 0.9563], ["O", 0.4084, 0.7366, 0.8258], ["Zn", 0.5902, 0.6906, 0.5525], ["O", 0.1752, 0.07, 0.8499], ["Zn", 0.9349, 0.3194, 0.6894], ["Ta", 0.5781, 0.3863, 0.5538], ["Ta", 0.6367, 0.643, 0.9134], ["Ta", 0.7216, 0.241, 0.9424], ["Ta", 0.9549, 0.6511, 0.8829], ["O", 0.2229, 0.7458, 0.5054], ["O", 0.5621, 0.4591, 0.4985], ["O", 0.5185, 0.0915, 0.485], ["Ta", 0.4293, 0.775, 0.8841], ["O", 0.0329, 0.515, 0.9009], ["O", 0.2312, 0.4771, 0.9568], ["O", 0.8345, 0.9698, 0.7324], ["O", 0.0301, 0.7242, 0.9448], ["O", 0.2245, 0.48, 0.5487], ["O", 0.4858, 0.6244, 0.7532], ["Ta", 0.1403, 0.105, 0.639], ["O", 0.2376, 0.957, 0.6461], ["O", 0.6137, 0.821, 0.771], ["O", 0.1605, 0.958, 0.9424], ["O", 0.3912, 0.4744, 0.8049], ["N", 0.881, 0.6078, 0.5966], ["O", 0.0264, 0.3449, 0.9616], ["O", 0.054, 0.0284, 0.4923], ["Ta", 0.9099, 0.1174, 0.5933], ["Ta", 0.0409, 0.5873, 0.6987], ["Ta", 0.5549, 0.6919, 0.8016], ["O", 0.0618, 0.5896, 0.758], ["O", 0.314, 0.0033, 0.549], ["O", 0.8163, 0.0206, 0.5514], ["Ta", 0.7994, 0.8531, 0.5358], ["O", 0.8161, 0.6985, 0.9058], ["O", 0.8151, 0.3557, 0.6514], ["Zn", 0.7341, 0.9403, 0.7805], ["O", 0.8841, 0.1642, 0.9458], ["O", 0.4952, 0.3053, 0.7594], ["O", 0.3893, 0.634, 0.6483], ["O", 0.272, 0.2575, 0.8071], ["O", 0.9992, 0.191, 0.644], ["Zn", 0.1546, 0.0858, 0.5359], ["O", 0.5404, 0.7918, 0.9405], ["O", 0.5903, 0.3746, 0.6179], ["O", 0.9282, 0.2502, 0.5623], ["O", 0.7816, 0.3715, 0.9731], ["O", 0.8145, 0.3654, 0.8087], ["O", 0.8987, 0.6613, 0.6836], ["O", 0.6604, 0.1763, 0.699], ["O", 0.358, 0.3808, 0.465], ["O", 0.6839, 0.0882, 0.9684], ["N", 0.7067, 0.7926, 0.5823], ["Zn", 0.8624, 0.5904, 0.5352], ["Zn", 0.4263, 0.1218, 0.577], ["Zn", 0.3302, 0.5386, 0.9117], ["O", 0.9771, 0.0025, 0.8891], ["Zn", 0.6875, 0.2513, 0.6448], ["O", 0.4162, 0.8344, 0.6027], ["Ta", 0.2955, 0.7703, 0.6467], ["O", 0.3813, 0.8541, 0.6895], ["O", 0.2078, 0.2086, 0.5954], ["O", 0.6814, 0.1115, 0.7868], ["O", 0.6482, 0.8798, 0.6686], ["O", 0.0354, 0.9103, 0.7774], ["Ta", 0.1176, 0.3613, 0.9097], ["Ta", 0.3635, 0.0423, 0.6808], ["O", 0.9975, 0.5495, 0.4982], ["Zn", 0.7539, 0.0086, 0.68], ["Zn", 0.1467, 0.6, 0.5215], ["Ta", 0.1178, 0.1965, 0.8133], ["O", 0.3323, 0.4041, 0.6267], ["O", 0.0486, 0.2854, 0.864], ["O", 0.2082, 0.7778, 0.5887], ["O", 0.7313, 0.2693, 0.8859], ["Zn", 0.0479, 0.8545, 0.5841], ["N", 0.4358, 0.2893, 0.5561], ["O", 0.0446, 0.7873, 0.8624], ["Zn", 0.8239, 0.3127, 0.5223], ["Zn", 0.0366, 0.8348, 0.6717], ["O", 0.7542, 0.4505, 0.5496]]}, "structure_after_r2scan": {"lattice_angstrom": [[11.361, 0.0, 0.0], [0.0, 11.361, 0.0], [0.0, 0.0, 31.84]], "sites_fractional": [["Ge", 0.9919, 0.9812, 0.4447], ["Ge", 0.2548, 0.2612, 0.4571], ["Ge", 0.9727, 0.483, 0.4466], ["Ge", 0.2713, 0.7756, 0.45], ["Ge", 0.4712, 0.9926, 0.4427], ["Ge", 0.7773, 0.2565, 0.4343], ["Ge", 0.4843, 0.4613, 0.4491], ["Ge", 0.7753, 0.7671, 0.4453], ["Ge", 0.1242, 0.3711, 0.4069], ["Ge", 0.3575, 0.1299, 0.4022], ["Ge", 0.1257, 0.8661, 0.4015], ["Ge", 0.3828, 0.6238, 0.4084], ["Ge", 0.6201, 0.3668, 0.3995], ["Ge", 0.8885, 0.1149, 0.3957], ["Ge", 0.6225, 0.8747, 0.4049], ["Ge", 0.8711, 0.6212, 0.4], ["Ge", 0.0065, 0.2531, 0.3566], ["Ge", 0.2444, 0.9977, 0.3572], ["Ge", 0.9994, 0.7457, 0.3569], ["Ge", 0.2501, 0.5012, 0.3615], ["Ge", 0.4925, 0.2439, 0.3568], ["Ge", 0.7462, 0.9971, 0.3573], ["Ge", 0.5007, 0.7483, 0.3592], ["Ge", 0.7444, 0.4973, 0.3566], ["Ge", 0.125, 0.125, 0.3122], ["Ge", 0.375, 0.375, 0.3122], ["Ge", 0.125, 0.625, 0.3122], ["Ge", 0.375, 0.875, 0.3122], ["Ge", 0.625, 0.125, 0.3122], ["Ge", 0.875, 0.375, 0.3122], ["Ge", 0.625, 0.625, 0.3122], ["Ge", 0.875, 0.875, 0.3122], ["Ge", 0.0, 0.0, 0.2676], ["Ge", 0.25, 0.25, 0.2676], ["Ge", 0.0, 0.5, 0.2676], ["Ge", 0.25, 0.75, 0.2676], ["Ge", 0.5, 0.0, 0.2676], ["Ge", 0.75, 0.25, 0.2676], ["Ge", 0.5, 0.5, 0.2676], ["Ge", 0.75, 0.75, 0.2676], ["Ge", 0.125, 0.375, 0.223], ["Ge", 0.375, 0.125, 0.223], ["Ge", 0.125, 0.875, 0.223], ["Ge", 0.375, 0.625, 0.223], ["Ge", 0.625, 0.375, 0.223], ["Ge", 0.875, 0.125, 0.223], ["Ge", 0.625, 0.875, 0.223], ["Ge", 0.875, 0.625, 0.223], ["Ge", 0.0, 0.25, 0.1784], ["Ge", 0.25, 0.0, 0.1784], ["Ge", 0.0, 0.75, 0.1784], ["Ge", 0.25, 0.5, 0.1784], ["Ge", 0.5, 0.25, 0.1784], ["Ge", 0.75, 0.0, 0.1784], ["Ge", 0.5, 0.75, 0.1784], ["Ge", 0.75, 0.5, 0.1784], ["Ge", 0.125, 0.125, 0.1338], ["Ge", 0.375, 0.375, 0.1338], ["Ge", 0.125, 0.625, 0.1338], ["Ge", 0.375, 0.875, 0.1338], ["Ge", 0.625, 0.125, 0.1338], ["Ge", 0.875, 0.375, 0.1338], ["Ge", 0.625, 0.625, 0.1338], ["Ge", 0.875, 0.875, 0.1338], ["Ge", 0.9995, 0.0024, 0.0883], ["Ge", 0.2587, 0.2402, 0.0922], ["Ge", 0.001, 0.5056, 0.0877], ["Ge", 0.2484, 0.7491, 0.0857], ["Ge", 0.504, 0.9996, 0.0873], ["Ge", 0.7444, 0.2549, 0.0912], ["Ge", 0.4927, 0.5109, 0.091], ["Ge", 0.7506, 0.7462, 0.0867], ["Ge", 0.1449, 0.3783, 0.0524], ["Ge", 0.3747, 0.1212, 0.0422], ["Ge", 0.1239, 0.8792, 0.0408], ["Ge", 0.3798, 0.6265, 0.0386], ["Ge", 0.6116, 0.379, 0.0508], ["Ge", 0.8742, 0.1397, 0.0477], ["Ge", 0.6322, 0.8781, 0.0408], ["Ge", 0.8782, 0.6287, 0.0378], ["Ge", 0.0286, 0.2516, 0.0091], ["Ge", 0.2582, 0.9902, 0.9905], ["Ge", 0.9734, 0.7893, 0.9911], ["Ge", 0.2978, 0.4465, 0.0046], ["Ge", 0.4672, 0.2899, 0.0036], ["Ge", 0.7755, 0.0003, 0.001], ["Ge", 0.4824, 0.7834, 0.9938], ["Ge", 0.734, 0.4933, 0.0038], ["O", 0.9017, 0.188, 0.7311], ["O", 0.3544, 0.9185, 0.886], ["O", 0.2779, 0.6958, 0.9047], ["O", 0.5924, 0.7459, 0.8626], ["N", 0.905, 0.9314, 0.9746], ["Zn", 0.1511, 0.7954, 0.9166], ["O", 0.5193, 0.5424, 0.5757], ["O", 0.8253, 0.8837, 0.826], ["N", 0.2509, 0.167, 0.6772], ["O", 0.2167, 0.2351, 0.5091], ["O", 0.5606, 0.0196, 0.5652], ["Ta", 0.2796, 0.3425, 0.5722], ["N", 0.2549, 0.3909, 0.881], ["Ta", 0.5622, 0.1577, 0.745], ["O", 0.0436, 0.9946, 0.6859], ["O", 0.9094, 0.5785, 0.8302], ["Ta", 0.6805, 0.404, 0.8472], ["N", 0.1442, 0.7012, 0.6748], ["O", 0.6831, 0.9274, 0.496], ["Ta", 0.0043, 0.0589, 0.9407], ["O", 0.6549, 0.5963, 0.9728], ["O", 0.6609, 0.235, 0.5506], ["N", 0.4612, 0.0341, 0.7293], ["Ta", 0.3604, 0.3306, 0.8414], ["Ta", 0.2751, 0.07, 0.8969], ["O", 0.0446, 0.3425, 0.7858], ["Zn", 0.8313, 0.4459, 0.6045], ["O", 0.3571, 0.9013, 0.464], ["O", 0.5333, 0.3378, 0.8459], ["O", 0.3374, 0.0802, 0.9529], ["O", 0.5141, 0.4534, 0.6939], ["O", 0.0911, 0.1117, 0.9946], ["O", 0.4574, 0.7671, 0.5236], ["Zn", 0.5343, 0.867, 0.7155], ["O", 0.0695, 0.4292, 0.6756], ["Ta", 0.419, 0.4584, 0.7459], ["O", 0.9469, 0.7966, 0.5394], ["Ta", 0.8022, 0.7019, 0.6298], ["O", 0.4569, 0.0743, 0.6353], ["O", 0.6503, 0.6129, 0.6453], ["O", 0.1205, 0.1249, 0.7577], ["Ta", 0.3295, 0.8368, 0.5493], ["Ta", 0.9457, 0.4685, 0.7831], ["O", 0.885, 0.8725, 0.4608], ["O", 0.7522, 0.1817, 0.4815], ["O", 0.1405, 0.1703, 0.9183], ["O", 0.9112, 0.8353, 0.6293], ["O", 0.8659, 0.3703, 0.4609], ["Ta", 0.6497, 0.0791, 0.5209], ["Ta", 0.9755, 0.9261, 0.8327], ["O", 0.9457, 0.0965, 0.8081], ["Zn", 0.5792, 0.9078, 0.6129], ["O", 0.8818, 0.4545, 0.7307], ["O", 0.376, 0.1735, 0.8725], ["Ta", 0.5172, 0.5188, 0.6402], ["Zn", 0.2325, 0.3434, 0.6749], ["N", 0.4796, 0.5827, 0.9018], ["O", 0.7556, 0.7062, 0.4971], ["O", 0.3472, 0.857, 0.9886], ["Zn", 0.8184, 0.2012, 0.7859], ["O", 0.2789, 0.447, 0.7204], ["O", 0.6339, 0.5453, 0.8145], ["N", 0.0462, 0.0262, 0.5857], ["O", 0.7674, 0.0936, 0.629], ["O", 0.7117, 0.494, 0.8944], ["Ta", 0.9827, 0.0391, 0.739], ["O", 0.5542, 0.2771, 0.9568], ["O", 0.3993, 0.7321, 0.8258], ["Zn", 0.5741, 0.6949, 0.5569], ["O", 0.163, 0.058, 0.8456], ["Zn", 0.9227, 0.3157, 0.69], ["Ta", 0.5729, 0.3853, 0.5532], ["Ta", 0.6297, 0.6358, 0.9138], ["Ta", 0.7159, 0.2377, 0.9426], ["Ta", 0.9479, 0.6475, 0.8833], ["O", 0.2211, 0.7457, 0.5031], ["O", 0.5566, 0.4561, 0.4973], ["O", 0.5197, 0.0898, 0.4825], ["Ta", 0.4189, 0.7634, 0.8847], ["O", 0.023, 0.5058, 0.9009], ["O", 0.2286, 0.4638, 0.9562], ["O", 0.8274, 0.9622, 0.7313], ["O", 0.0191, 0.7178, 0.9437], ["O", 0.2174, 0.4764, 0.5471], ["O", 0.474, 0.6188, 0.7541], ["Ta", 0.1354, 0.0976, 0.6379], ["O", 0.2322, 0.9509, 0.6432], ["O", 0.607, 0.8138, 0.7704], ["O", 0.1572, 0.9491, 0.9412], ["O", 0.3724, 0.4623, 0.8042], ["N", 0.8766, 0.6031, 0.5933], ["O", 0.0269, 0.3357, 0.9626], ["O", 0.0598, 0.0491, 0.4852], ["Ta", 0.9029, 0.1224, 0.5943], ["Ta", 0.0376, 0.578, 0.6981], ["Ta", 0.5468, 0.6869, 0.8023], ["O", 0.0539, 0.582, 0.7572], ["O", 0.307, 0.9997, 0.5467], ["O", 0.8103, 0.0217, 0.5502], ["Ta", 0.7943, 0.8528, 0.5356], ["O", 0.8059, 0.6941, 0.9032], ["O", 0.8167, 0.3379, 0.6451], ["Zn", 0.7283, 0.9329, 0.7803], ["O", 0.8807, 0.1645, 0.9442], ["O", 0.4851, 0.3006, 0.7573], ["O", 0.3843, 0.6294, 0.6461], ["O", 0.2632, 0.2462, 0.8048], ["O", 0.9941, 0.1846, 0.6435], ["Zn", 0.1458, 0.0881, 0.5355], ["O", 0.5317, 0.7842, 0.9396], ["O", 0.5837, 0.3711, 0.617], ["O", 0.9248, 0.2506, 0.5606], ["O", 0.7777, 0.3687, 0.9724], ["O", 0.803, 0.3614, 0.8077], ["O", 0.8963, 0.6521, 0.6815], ["O", 0.6516, 0.1747, 0.6979], ["O", 0.3543, 0.3819, 0.4577], ["O", 0.6835, 0.0831, 0.9665], ["N", 0.7015, 0.7905, 0.5815], ["Zn", 0.8542, 0.5884, 0.5322], ["Zn", 0.4203, 0.1198, 0.5748], ["Zn", 0.3271, 0.5222, 0.9111], ["O", 0.9704, 0.999, 0.8879], ["Zn", 0.6778, 0.2452, 0.6434], ["O", 0.4128, 0.8295, 0.6018], ["Ta", 0.2885, 0.7634, 0.6461], ["O", 0.3736, 0.8489, 0.6884], ["O", 0.2026, 0.2025, 0.593], ["O", 0.6729, 0.1038, 0.7853], ["O", 0.6407, 0.8768, 0.6682], ["O", 0.0301, 0.9083, 0.7761], ["Ta", 0.102, 0.3557, 0.9085], ["Ta", 0.3602, 0.035, 0.6786], ["O", 0.9952, 0.5515, 0.4961], ["Zn", 0.7452, 0.0065, 0.6803], ["Zn", 0.1425, 0.6026, 0.5225], ["Ta", 0.1065, 0.191, 0.812], ["O", 0.326, 0.3981, 0.625], ["O", 0.0349, 0.2822, 0.8619], ["O", 0.2024, 0.7709, 0.5872], ["O", 0.721, 0.2637, 0.8854], ["Zn", 0.042, 0.8542, 0.5841], ["N", 0.4309, 0.2879, 0.5539], ["O", 0.0378, 0.781, 0.8613], ["Zn", 0.8184, 0.3098, 0.5208], ["Zn", 0.0298, 0.8285, 0.6726], ["O", 0.7484, 0.4475, 0.5469]]}, "definitions": "The barrier for holes is the channel's valence edge less the insulator's, and that for electrons is the insulator's conduction edge less the channel's. By our own rule, the glass's valence edge passes over one filled level for every 20 anions, which in oxides usually puts it 0.2 to 0.7 eV under the highest, and with nitrogen can put it further. Its conduction edge passes over up to as many empty levels that are spread over fewer than ten atoms.", "run_times": ["r²SCAN and HSE06 on the channel's crystal in our DFT code (8 atoms): 44 s on 16 vCPUs (Intel Xeon).", "melt, quench and vibrations of the glass with PET-MAD, 6 runs (107 atoms): 2,557 to 2,796 s each on 4 vCPUs (AMD EPYC).", "r²SCAN relaxation of the glass in our DFT code, 6 runs (107 atoms): 301 to 805 s each on 16 vCPUs (AMD EPYC, Intel Xeon).", "levels of the glass in our DFT code, once with HSE06 and twice with dielectric-dependent PBE0, 6 runs (107 atoms): 282 to 691 s each on 16 vCPUs (AMD EPYC, Intel Xeon).", "melt and quench of the insulator on the channel with PET-MAD, 10 runs (235 atoms): 1,018 to 1,513 s each on 16 vCPUs (AMD EPYC).", "r²SCAN relaxation of the stack in our DFT code, 10 runs (235 atoms): 242 to 558 s each on 16 vCPUs (AMD EPYC, Intel Xeon)."]}